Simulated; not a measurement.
{"formula": "Tl2PbBe2F8", "space_group": "R-3m", "property": "phonon spectrum", "method": {"name": "harmonic phonons by finite displacements in r²SCAN+rVV10", "program": "Our DFT code for the forces and phonopy 4.13 for the interpolation, with our own scripts for the force constants and sums", "known_error": "In our tests of r²SCAN, 11 of 136 crystals with a measured structure had an imaginary mode, and in 7 crystals whose lowest mode was at 20i to 73i cm⁻¹, VASP's lay within 9 cm⁻¹ of it."}, "notes": ["The force constants are from frozen waves at 4 distinct wavevectors, on a superlattice that is at least 10 Å across.", "The LO–TO splitting is from Born charges and ε∞ found by perturbation theory in our DFT code with r²SCAN.", "The optical frequencies at Γ are without the shift of the longitudinal modes.", "The zone's boundary is listed only where a wave doubles the cell.", "The dispersion's lines are in the reciprocal axes of the conventional cell, and run from Γ up to the wave that doubles the primitive cell. A point with * is interpolated, which is least sure for the lowest branches, and can make a real mode imaginary. At ζ = 0 the longitudinal modes have their shift for that direction.", "A negative frequency is an imaginary one.", "Wavevectors q are in the reciprocal axes of the conventional cell.", "The vibrations are calculated without spin–orbit coupling, which can shift them with such heavy atoms.", "The remaining notes are on the crystal's structure and ground state.", "Without spin–orbit coupling, the gap in r²SCAN+rVV10 of a halide of Tl or Pb is typically about 10% too narrow.", "With spin–orbit coupling a gap in r²SCAN+rVV10 is usually too narrow, so it needn't be nearer the real one than the gap without."], "caution": "Some of these results are doubtful; see the notes after them.", "values": {"has_imaginary_modes": true, "most_imaginary_frequency_cm-1": -46, "most_imaginary_at": "q = (0, 0, 3/2)", "highest_frequency_cm-1": 879, "optical_frequencies_at_gamma_cm-1": [-45, -45, 55, 55, 58, 58, 65, 88, 98, 98, 103, 105, 117, 137, 137, 143, 143, 161, 235, 235, 265, 265, 358, 358, 367, 367, 376, 422, 563, 566, 798, 798, 804, 804, 812, 831], "highest_longitudinal_frequency_at_gamma_cm-1": 879, "frequencies_at_zone_boundary_cm-1": {"q = (0, 0, 3/2)": [-46, -46, 34, 34, 36, 36, 42, 64, 64, 79, 82, 94, 94, 104, 104, 135, 135, 140, 140, 179, 209, 240, 240, 263, 263, 356, 356, 370, 370, 387, 422, 560, 564, 796, 796, 806, 806, 831, 879], "q = (1/2, 0, 1/2)": [-38, 17, 31, 36, 44, 48, 56, 59, 67, 73, 82, 86, 88, 124, 130, 132, 133, 143, 144, 160, 199, 239, 244, 257, 307, 355, 366, 372, 373, 386, 391, 558, 559, 798, 799, 802, 807, 826, 870], "q = (0, 1/2, 1)": [-38, 17, 27, 32, 45, 56, 56, 62, 71, 77, 80, 87, 90, 125, 126, 137, 138, 142, 142, 157, 193, 237, 260, 260, 301, 354, 367, 368, 377, 380, 396, 557, 558, 798, 800, 802, 818, 840, 843]}, "dispersion_cm-1": {"(ζ, 0, 0)": {"ζ = 0": [-45, -16, 0, 0, 0, 55, 55, 58, 65, 85, 88, 98, 98, 103, 105, 117, 137, 137, 143, 161, 208, 235, 236, 265, 265, 358, 365, 367, 367, 376, 422, 563, 566, 798, 804, 804, 812, 831, 872], "ζ = 3/4*": [-42, -7, 27, 31, 38, 46, 58, 59, 65, 66, 85, 89, 96, 114, 120, 130, 133, 142, 150, 165, 200, 239, 256, 261, 273, 357, 366, 368, 371, 388, 401, 559, 561, 798, 801, 802, 807, 836, 866], "ζ = 1*": [-46, -46, 25, 25, 37, 43, 43, 64, 64, 72, 90, 95, 95, 104, 105, 135, 135, 141, 141, 174, 211, 238, 238, 263, 263, 356, 356, 369, 369, 386, 422, 561, 564, 796, 796, 805, 805, 831, 879], "ζ = 3/2": [-38, 17, 27, 32, 45, 56, 56, 62, 71, 77, 80, 87, 90, 125, 126, 137, 138, 142, 142, 157, 193, 237, 260, 260, 301, 354, 367, 368, 377, 380, 396, 557, 558, 798, 800, 802, 818, 840, 843]}, "(ζ, ζ, 0)": {"ζ = 0": [-45, -16, 0, 0, 0, 55, 55, 58, 65, 85, 88, 98, 98, 103, 105, 117, 137, 137, 143, 161, 208, 235, 236, 265, 265, 358, 365, 367, 367, 376, 422, 563, 566, 798, 804, 804, 812, 831, 872], "ζ = 1/3*": [-28, -25, 36, 40, 43, 56, 56, 61, 67, 77, 78, 94, 95, 124, 126, 131, 131, 144, 164, 167, 168, 237, 260, 261, 304, 359, 367, 367, 376, 383, 388, 557, 558, 797, 801, 805, 826, 831, 841], "ζ = 1/2": [-38, 17, 27, 32, 45, 56, 56, 62, 71, 77, 80, 87, 90, 125, 126, 137, 138, 142, 142, 157, 193, 237, 260, 260, 301, 354, 367, 368, 377, 380, 396, 557, 558, 798, 800, 802, 818, 840, 843]}, "(0, 0, ζ)": {"ζ = 0": [-45, -45, 0, 0, 0, 55, 55, 58, 58, 65, 98, 98, 98, 103, 105, 137, 137, 143, 143, 161, 215, 235, 235, 265, 265, 358, 358, 367, 367, 383, 422, 563, 566, 798, 798, 804, 804, 831, 879], "ζ = 3/4*": [-46, -46, 19, 19, 30, 47, 47, 62, 62, 69, 93, 96, 96, 104, 105, 135, 135, 142, 142, 170, 212, 237, 237, 264, 264, 357, 357, 369, 369, 385, 422, 561, 565, 797, 797, 805, 805, 831, 879], "ζ = 3/2": [-46, -46, 34, 34, 36, 36, 42, 64, 64, 79, 82, 94, 94, 104, 104, 135, 135, 140, 140, 179, 209, 240, 240, 263, 263, 356, 356, 370, 370, 387, 422, 560, 564, 796, 796, 806, 806, 831, 879]}}, "density_of_states": {"bin_width_cm-1": 50, "percent_of_modes": [11, 19, 15, 6, 4, 6, 1, 15, 1, 0, 0, 5, 0, 0, 0, 3, 10, 2], "percent_imaginary": 3.6}, "mean_frequency_cm-1": null, "zero_point_energy_meV_per_atom": null, "vibrational_entropy_J_per_K_mol_atoms": null, "isochoric_heat_capacity_J_per_K_mol_atoms": null}, "structure": {"cell": {"a": 5.449, "c": 21.794}, "sites": [["Tl", "6c", 0, 0, 0.205], ["Pb", "3a", 0, 0, 0], ["Be", "6c", 0, 0, 0.3952], ["F", "6c", 0, 0, 0.3245], ["F", "18h", 0.1546, 0.8454, 0.5807]], "relaxed_in": "r²SCAN+rVV10", "starting_structure": "a calculated one, made by putting other elements into a structure from the Materials Project or the Crystallography Open Database and relaxing it with the learned potential PET-OMat"}, "ground_state": {"method": "r²SCAN+rVV10", "program": "our DFT code", "energy_above_hull_meV_per_atom": 0, "magnetic_order": "none"}, "notes_on_the_results": {"notes": ["There are imaginary modes at 4 of the 4 wavevectors that were calculated. The lowest calculated mode is 46i cm⁻¹ at q = (0, 0, 3/2). It has 54% of its kinetic energy on F and 46% on Pb, and moves the atoms mostly perpendicular to c. F moves furthest. So the crystal would distort at 0 K, unless zero-point motion prevents it. Heat can make such a structure stable, which harmonic phonons can't show.", "The sums over the modes don't count as values, since they need every mode to be real. With every imaginary mode, which is 3.6% of all, taken as a real one of the same size, the sums over the zone give a mean frequency of 287 cm⁻¹, a zero-point energy of 53.4 meV per atom, and at 298 K an entropy of 32.3 and a heat capacity of 20.3 J/(K·mol of atoms). The lowest gap in the spectrum runs from 215 to 235 cm⁻¹."]}, "run_times": {"this_property": ["Our DFT code, r²SCAN+rVV10 single point (13 atoms, 128 k-points): 19 s on 4 vCPUs (Intel Xeon).", "Our DFT code, r²SCAN+rVV10 single point, 44 runs: from 5 s (13 atoms, 128 k-points) to 33 s (26 atoms, 64 k-points) on 16 vCPUs, summing to 11 min.", "Our DFT code, r²SCAN DFPT permittivity and Born charges with their ground state (13 atoms, 108 k-points, further k-points of its own for the field's response): 14 s on 16 vCPUs (Intel Xeon).", "phonopy, phonon spectrum and thermal properties from given force constants (13 atoms): 7 s on 4 vCPUs (Intel Xeon).", "phonopy, phonon density of states from given force constants (13 atoms): 3 s on 4 vCPUs (AMD EPYC).", "phonopy, phonon dispersion from given force constants (13 atoms): 2 s on 4 vCPUs (AMD EPYC).", "Together these used 3.1 vCPU-hours."]}}